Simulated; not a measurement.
{"film": "amorphous In–Ga–Zn oxide (In:Ga:Zn = 1:3:6)", "defect": "one added H", "method": "Plane-wave PAW DFT in VASP 6.6.1, with the potentials In_d, Ga_d_GW, Zn, O and H, at 450 eV, in a periodic amorphous cell of about 72 metal atoms, made self-consistent at the one k-point (¼, ¼, ¼). Each run begins with a rough one in PBEsol, which in a charged cell gives a BRMIX warning, as it starts from neutral atoms. Every run is a single point at a structure that r²SCAN relaxed in our DFT code, in a cell that a learned potential had quenched. A defect's structure is a minimum from a search about one site. It needn't be the lowest there, nor its charge the stable one. The cell has one defect for about 100 O, and a uniform background cancels any charge. Its O are matched to the perfect film's by the least movement, which also names any vacant site, and a distance from the defect is from the nearest of that site and its H. r²SCAN and LAK are meta-GGAs, and HSE06 is a screened hybrid. A shift is a core electron's binding energy, as XPS sees it, less its element's mean in the perfect cell. An initial-state shift has no hole, and is that of the depth of r²SCAN's 1s level, for the metals too. A shift with the hole comes from the cost in total energy of taking an electron from one atom's O 1s, In 3d, Ga 2p or Zn 2p shell and out of the cell, while the valence electrons relax, without spin, and the atoms and the other core electrons are held. That cost less the 1s level's depth is set against its mean over eight O, or two atoms of that metal, drawn at random from the perfect cell, and the difference is added to the initial-state shift. A defect's cell is aligned with the perfect one on the levels of the half of the atoms that lie furthest from the defect. The atoms described are any hydroxyl's O, the nearest metal to any H on metal and, where electrons are trapped, the nearby metal or pair of metals whose spheres gain most s electrons in r²SCAN. Beside an H, those must also match the metals that hold the electrons in our DFT code. If that leaves no O or no metal, the most changed one is added, which is that within 4 Å whose 1s level the defect moves most, up or down. In, Ga and Zn count as bonded to O within 2.65, 2.35 and 2.5 Å, and to H within 2.45, 2.2 and 2.25, and H to O within 1.3.", "film's_making": "The film is modelled by 8 cubic, periodic and stoichiometric cells of 154 atoms, with no surface and no hydrogen of their own. A learned potential cooled each from a melt, at 10 K/ps from 1,900 to 700 K, at no pressure. r²SCAN relaxed the cells to zero pressure, though a cube keeps a shear stress of about 1 GPa, and aged them: it put a vacancy (neutral, and +2) or a proton at each O, or a hydride beside each metal atom, relaxed, undid that and relaxed again, and kept any form that was over 0.04 eV lower with no O–O or metal–metal bond. A wider search can still find lower ones. A sputtered or ALD film isn't made so, and its structure may differ.", "known_errors": "An initial-state shift can have the wrong sign beside a defect: in our first 450 or so defects, r²SCAN's hole added 0.4 to 1.0 eV at a hydroxyl, and took 0.3 to 1.0 eV from a metal with trapped electrons, 0.2 ± 0.1 from a hydride's metal and 0.1 ± 0.2 from an O beside a vacancy. Beside a charged defect that was alone, with no free carriers, the shifts would be roughly 0.2 eV higher for each positive charge and lower for each negative one, which can be 100% of them, and that isn't added. The few drawn atoms leave the zero of the shifts with a hole unsure by about 0.04 eV, or 8% of a shift of 0.5 eV. In five defects' cells, a cutoff of 600 eV or four k-points moved r²SCAN's shifts by at most 0.01 eV, or 2% of their mean size. Between gases, such shifts were within about 5% of those of PySCF with all electrons, though each metal had only two or three gases. No larger cell was tried, and no second code has repeated a film.", "lab_check": "Against hydroxyls' measured O 1s shifts in eight crystalline hydroxides and oxyhydroxides, r²SCAN's were 14% (0.16 eV) off on average, mostly too small, which passes our bar of 25%. LAK's and HSE06's were 12% off. In amorphous InGaZnO₄, ZnGa₂O₄ and ZnAl₂O₄, seven separations of O 1s from a metal's line, less the same in that metal's own oxide, were 92% (0.23 eV) off in r²SCAN, which misses that bar, though the sources themselves scatter by 0.1 to 0.3 eV. The shifts of metal–metal bonds in GaSe and InSe had the right sign and were 33% too small, but are too few for a test. No shift at a vacancy or a hydride was checked.", "series": "XPS shifts: added H atoms in amorphous In–Ga–Zn oxide (In:Ga:Zn = 1:3:6)", "cell": {"name": "cell 7, site 73", "atoms_with_no_defect": "In7 Ga21 Zn42 O84", "side_Å": 12.59, "film's_density_g/cm³": 5.44}, "charge": "+1", "hydrogen_is": "a hydroxyl", "atoms_within_4_Å_of_the_defect_or_described_below,_by_their_numbers_in_this_cell,_xyz_in_Å": "H 154: 0.00 0.00 0.00; O 87: -0.24 0.96 -0.11; O 139: 0.66 -1.42 0.60; Zn 31: 0.73 2.13 1.12; Ga 13: 1.50 -0.81 2.13; In 5: -1.54 1.87 -1.38; O 77: 2.22 0.89 1.73; Zn 38: -0.73 -2.80 0.84; Zn 56: -0.46 -1.92 -2.34; Zn 36: 1.68 -2.86 -0.28; O 84: 2.95 0.23 -1.54; O 73: -1.51 -2.81 -0.99; Ga 11: 3.23 1.21 0.04; O 104: 2.04 2.84 -0.21; O 70: 0.88 -0.95 -3.33; O 94: 0.37 -0.51 3.56; O 103: -3.23 1.75 -0.18; Ga 25: 2.07 0.45 -3.11; O 145: -0.06 2.55 2.79; O 134: -1.69 1.17 -3.29", "atoms": [{"line": "O 1s of atom 87", "is": "a hydroxyl's O", "neighbours_(and_how_many_O_each_metal_has)": "Zn at 1.96 Å (4 O), In at 2.03 Å (4 O); H at 0.993 Å", "from_the_defect_Å": 0.99, "in_the_perfect_film": "Zn at 1.92 Å (4 O), Zn at 1.94 Å (4 O), In at 2.02 Å (4 O)", "moved_from_there_Å": 0.37, "initial-state_shift_in_r²SCAN_eV": 0.23, "of_which_the_change_from_the_perfect_film_eV": 0.59, "shift_with_the_hole_eV": {"r²SCAN": 0.88, "LAK": 1.01, "HSE06": 0.92}}, {"line": "Zn 2p of atom 56", "is": "the most changed metal within 4 Å", "neighbours": "O at 1.93, 1.93, 2.07 and 2.09 Å; nearest metal Zn at 2.71 Å", "from_the_defect_Å": 3.06, "in_the_perfect_film": "O at 1.92, 2.03, 2.04 and 2.07 Å; nearest metal Zn at 2.93 Å", "moved_from_there_Å": 1.57, "initial-state_shift_in_r²SCAN_eV": 0.69, "of_which_the_change_from_the_perfect_film_eV": 0.43, "shift_with_the_hole_eV": {"r²SCAN": 0.63, "LAK": 0.65, "HSE06": 0.63}}], "other_atoms_within_4_Å": {"columns": "the atom (and its neighbours), its distance from the defect in Å, its initial-state shift in r²SCAN, and the change in that from the perfect film, in eV", "rows": ["O 139 (GaZn2, was GaZn3) 1.68 0.02 -0.25", "Zn 31 (4 O) 2.52 -0.05 -0.03", "Ga 13 (4 O) 2.73 0.07 -0.18", "In 5 (4 O) 2.79 0.57 0.29", "O 77 (Ga2Zn2) 2.95 0.27 -0.08", "Zn 38 (4 O) 3.02 0.28 -0.16", "Zn 36 (4 O) 3.33 0.22 -0.07", "O 84 (Ga2Zn) 3.33 -0.17 0.01", "O 73 (Zn4) 3.34 0.36 0.09", "Ga 11 (5 O) 3.45 -0.20 0.00", "O 104 (GaZn3) 3.50 -0.02 0.05", "O 70 (GaZn3) 3.58 0.08 -0.28", "O 94 (Ga2Zn) 3.61 0.17 -0.07", "O 103 (InGa2) 3.68 0.45 0.08", "Ga 25 (4 O) 3.76 -0.48 -0.12", "O 145 (GaZn2) 3.78 -0.40 -0.07", "O 134 (InGaZn) 3.88 0.37 0.21"]}, "initial-state_shifts_in_r²SCAN_of_the_cell's_83_O_other_than_a_hydroxyl's": {"mean_change_from_the_perfect_film_of_the_10_within_4_Å_eV": -0.03, "greatest_eV": {"here": 0.72, "at_the_same_sites_in_the_perfect_film": 0.74}, "number_over_+0.8_eV": {"here": 0, "at_the_same_sites_in_the_perfect_film": 0}}, "rough_addition_to_the_shifts_beside_the_defect_if_it_were_alone,_with_no_background_or_free_carriers,_as_a_point_charge_in_the_film's_calculated_static_permittivity_eV": 0.23, "mean_seconds_for_one_hole_on_16_vCPUs,_with_the_last_two_starting_from_r²SCAN's_orbitals": {"the start in PBEsol": 222, "r²SCAN": 327, "LAK": 371, "HSE06": 2324}, "run_times": ["r²SCAN ground state, with core levels and field gradients, in VASP, 2 runs (154 to 155 atoms): 504 to 667 s each on 16 vCPUs (AMD EPYC).", "single points with a core hole in r²SCAN, then LAK, then HSE06, in VASP, 2 runs (155 atoms): 3,201 to 3,292 s each on 16 vCPUs (AMD EPYC, Intel Xeon).", "LAK ground state, with core levels and field gradients, in VASP (155 atoms): 787 s on 16 vCPUs (Intel Xeon).", "HSE06 ground state, with core levels and field gradients, in VASP (155 atoms): 2,696 s on 16 vCPUs (AMD EPYC)."]}